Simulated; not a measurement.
{"material": "amorphous SiO₂/largely crystalline HfO₂ with an oxide layer of 50% Li and 50% Ta", "family": "dipole layers between amorphous silica and largely crystalline hafnia", "design": {"dopant": "Li", "codopant": "Ta", "share": 50}, "added_cations_1e14_per_cm2": {"Li": 3.63, "Ta": 3.63}, "method": "Learned potentials made this structure. NEP89 quenched the two films, and PET-MAD relaxed them, and then, with every mass set to 25 u, melted the middle of the stack at 5000 K, held it at 3200 K for 4.5 ps, cooled it to 1400 K in 9 ps and then to 100 K, and relaxed it. r²SCAN at 500 eV (PAW, Γ point, dipole correction) then relaxed it for up to 12 steps, towards 0.12 eV/Å. Atoms tagged 0 stayed where the potentials put them, and those tagged 2 moved as one body. The undoped stacks' and crystalline oxides' values were calculated beforehand in the DFT code, with the same PAW files. A threshold shift is the vacuum step of a blank, which is the same stack with a layer of HfO₂, less this stack's.", "check_against_measurements": "This method missed its check: for six elements, differences between mean shifts were 0.32 V off, where 0.25 was allowed and predicting no change gives 0.44. That supports a large change's direction, and not its size. The other quantities are unchecked. No measured shift was compared for Li.", "limits": "There is no silicon channel, gate metal or fixed charge, and the layer was put at the interface by hand. The potentials have no explicit long-range electrostatics. PET-MAD's energies favour large dipoles more than r²SCAN's do, so it probably exaggerates differences between layers. The slab's free faces can set its gap. The melt's height is fixed by an assumed volume for each oxide, which the added thickness mostly repeats.", "note": "This is one small glass. Its step scatters from glass to glass by 0.6 to 1.2 V, depending on the layer, so only the mean of many is a prediction. A state's shares are as the DFT code divides it among the atoms, and another division would give other shares.", "zero_of_the_shifts": "The blank only adds HfO₂ to HfO₂, which should shift nothing, yet its vacuum step lies 0.26 ± 0.05 V from that of the stack with no layer, for an unknown cause. So the zero of these shifts is unsure by about that much, and those from the blank were mostly more negative than the measured ones.", "threshold_shift_of_all_cells_V": {"mean": -0.584, "standard_error": 0.069, "cells": 128, "mean_from_the_stack_with_no_layer": -0.319}, "r2SCAN": {"vacuum_step_hafnia_less_silica_eV": -0.066, "slab_gap_eV": 3.217, "highest_filled_state_shares": {"Si": 0.0, "O": 0.95, "Hf": 0.05, "Li": 0.0, "Ta": 0.0}, "lowest_empty_state_shares": {"Si": 0.02, "O": 0.34, "Hf": 0.01, "Li": 0.0, "Ta": 0.62}, "threshold_shift_V": -0.555, "largest_force_left_eV_per_angstrom": 0.083, "dopants": {"Li": {"effective_coordination_number": 2.93, "oxygen_bond_angstrom": 1.96, "share_of_its_oxygens_on_Si": 0.82, "share_of_its_oxygens_on_Hf": 0.18}, "Ta": {"effective_coordination_number": 4.76, "oxygen_bond_angstrom": 1.918, "share_of_its_oxygens_on_Si": 0.39, "share_of_its_oxygens_on_Hf": 0.56}}, "Si_O_Si_bridges": 39, "oxygens_on_one_Si": 18, "O_O_bonds": 0}, "structure_from_the_learned_potentials": {"cell_angstrom": [10.5, 10.5, 29.0], "elements": "Si O O Si Si O O O O Si O O O Si O Si O Si O O O O Si O Si Si Si Si O O Si O O O Si Si Si Si O O O O Si O O O Si O O O O O O O O Si O O O O O O O O O Si O Si O Si O Si O O O Hf O O Hf O Hf Hf Hf O O Hf Hf O Hf O O O Hf O Hf O O O O O Hf Hf O O Hf O Hf O O O O O O Hf Hf O O Hf O O O O O Hf O Hf O O O Hf O Hf O O O Hf Hf O O Hf O O O O O O O O Li Li Li O Ta O O O O O O Ta Ta Li Ta O", "tags": "01111010111010101101110001110011001101001000010100111111110111100010000121221121212121122221121111212221221111211112212212112222221221121211212111111111111111111111", "positions_angstrom": [[6.169, 8.598, 8.638], [10.283, 0.905, 13.337], [9.874, 3.298, 9.503], [9.396, 1.62, 12.154], [4.637, 8.071, 16.878], [3.147, 6.063, 6.878], [8.822, 6.118, 12.936], [7.966, 6.501, 6.135], [5.267, 8.038, 9.863], [8.171, 6.414, 11.473], [0.508, 3.968, 18.061], [3.481, 0.656, 8.298], [6.583, 6.675, 11.626], [1.668, 5.991, 7.569], [1.699, 6.325, 16.28], [1.436, 3.488, 6.269], [9.624, 10.168, 15.837], [10.289, 0.935, 15.031], [7.749, 8.847, 8.829], [10.249, 1.142, 18.454], [4.941, 1.196, 10.33], [1.061, 7.916, 11.316], [9.06, 3.06, 6.615], [9.16, 4.525, 7.259], [2.323, 1.757, 8.486], [9.712, 4.202, 10.796], [7.873, 5.594, 14.173], [1.403, 6.555, 10.631], [2.502, 4.258, 5.256], [5.231, 5.897, 5.478], [9.161, 8.188, 9.243], [9.774, 3.205, 12.085], [0.892, 1.212, 9.007], [1.892, 6.64, 9.048], [5.592, 7.95, 11.43], [8.225, 3.23, 15.969], [6.396, 6.218, 6.622], [2.789, 8.514, 14.572], [6.425, 4.864, 7.56], [9.197, 1.808, 7.648], [2.234, 7.256, 13.705], [5.918, 7.503, 7.478], [6.14, 3.351, 6.982], [2.119, 2.193, 6.933], [5.834, 2.175, 8.052], [2.917, 2.775, 9.66], [3.899, 4.96, 5.906], [4.32, 7.641, 12.327], [10.445, 3.09, 5.675], [4.702, 3.563, 6.233], [4.08, 5.386, 13.705], [3.048, 1.828, 12.225], [0.289, 5.376, 10.809], [2.698, 5.832, 11.424], [6.154, 9.389, 11.852], [3.951, 2.363, 10.954], [4.75, 3.699, 11.236], [9.4, 1.045, 10.591], [7.493, 2.953, 6.1], [6.668, 2.664, 15.583], [8.897, 7.664, 10.819], [10.333, 9.166, 9.009], [2.908, 9.834, 13.652], [9.209, 6.753, 8.466], [0.376, 6.528, 6.648], [5.028, 0.92, 8.717], [7.84, 1.443, 12.625], [9.854, 1.72, 9.131], [5.696, 10.062, 8.217], [9.309, 6.097, 7.018], [1.32, 4.409, 7.629], [3.319, 6.466, 12.794], [7.388, 10.27, 21.926], [8.88, 8.169, 17.284], [2.134, 2.534, 23.692], [5.638, 3.905, 22.216], [5.487, 6.492, 19.895], [1.721, 8.92, 15.722], [3.89, 6.489, 23.319], [2.137, 8.944, 20.163], [2.138, 3.904, 22.219], [7.865, 8.524, 15.556], [9.137, 9.156, 22.219], [7.415, 0.296, 17.59], [5.641, 5.344, 23.742], [5.874, 1.028, 16.64], [0.407, 7.749, 19.678], [7.387, 7.744, 21.735], [0.39, 6.491, 23.319], [0.385, 7.743, 21.734], [9.138, 7.785, 23.692], [3.721, 9.14, 17.807], [2.265, 0.071, 17.226], [5.64, 0.094, 23.742], [2.033, 5.288, 17.963], [7.126, 6.854, 14.801], [9.366, 3.696, 20.083], [9.789, 7.526, 14.972], [2.135, 7.784, 23.694], [6.581, 10.142, 15.121], [2.137, 9.155, 22.22], [7.39, 6.49, 23.318], [3.883, 7.743, 21.736], [8.25, 9.209, 13.542], [0.388, 1.241, 23.317], [0.388, 10.268, 21.928], [0.507, 2.563, 19.558], [5.671, 8.931, 20.06], [5.023, 1.593, 18.259], [3.88, 0.514, 15.959], [0.384, 2.492, 21.732], [4.17, 6.748, 17.77], [3.865, 2.897, 14.834], [9.147, 4.982, 18.613], [7.295, 7.536, 19.651], [9.138, 0.094, 23.742], [3.882, 2.492, 21.733], [5.487, 5.126, 18.436], [0.39, 5.02, 21.929], [2.139, 0.093, 23.743], [2.155, 3.638, 20.131], [5.635, 2.535, 23.688], [2.156, 6.534, 19.507], [3.887, 7.927, 19.662], [2.141, 5.342, 23.744], [3.888, 1.241, 23.317], [9.135, 2.535, 23.688], [3.888, 5.019, 21.929], [5.636, 7.785, 23.69], [9.138, 3.906, 22.216], [7.35, 5.921, 18.304], [7.389, 1.242, 23.315], [3.887, 10.268, 21.929], [8.206, 3.513, 17.528], [5.177, 0.955, 13.516], [5.638, 9.156, 22.218], [3.886, 2.609, 19.52], [7.384, 2.495, 21.732], [5.485, 3.801, 19.96], [9.163, 10.111, 18.072], [9.139, 5.344, 23.742], [0.711, 9.07, 17.96], [7.389, 5.021, 21.926], [4.158, 8.088, 15.329], [8.619, 4.651, 15.243], [9.331, 2.192, 15.414], [5.473, 4.987, 16.283], [2.318, 1.38, 18.716], [1.042, 9.438, 10.238], [6.41, 4.276, 11.623], [10.259, 7.85, 12.915], [1.371, 1.082, 15.487], [6.898, 10.421, 13.237], [9.112, 6.544, 20.021], [9.076, 9.091, 19.89], [8.233, 4.936, 10.761], [0.06, 6.45, 18.037], [6.212, 8.294, 17.011], [3.662, 4.094, 18.07], [0.341, 7.671, 16.458], [5.182, 4.218, 14.706], [3.645, 4.741, 10.157], [3.437, 1.146, 14.022], [6.723, 4.562, 13.543]]}, "structure_after_r2SCAN": {"cell_angstrom": [10.5, 10.5, 29.0], "elements": "Si O O Si Si O O O O Si O O O Si O Si O Si O O O O Si O Si Si Si Si O O Si O O O Si Si Si Si O O O O Si O O O Si O O O O O O O O Si O O O O O O O O O Si O Si O Si O Si O O O Hf O O Hf O Hf Hf Hf O O Hf Hf O Hf O O O Hf O Hf O O O O O Hf Hf O O Hf O Hf O O O O O O Hf Hf O O Hf O O O O O Hf O Hf O O O Hf O Hf O O O Hf Hf O O Hf O O O O O O O O Li Li Li O Ta O O O O O O Ta Ta Li Ta O", "tags": "01111010111010101101110001110011001101001000010100111111110111100010000121221121212121122221121111212221221111211112212212112222221221121211212111111111111111111111", "positions_angstrom": [[6.169, 8.598, 8.638], [10.382, 0.99, 13.263], [9.892, 3.309, 9.48], [9.446, 1.693, 12.125], [4.779, 8.285, 16.763], [3.147, 6.063, 6.878], [8.921, 6.246, 12.874], [7.966, 6.501, 6.135], [5.256, 8.059, 9.854], [8.245, 6.484, 11.42], [0.722, 4.201, 17.927], [3.481, 0.656, 8.298], [6.66, 6.748, 11.562], [1.668, 5.991, 7.569], [1.891, 6.533, 16.189], [1.436, 3.488, 6.269], [9.801, 10.335, 15.748], [10.445, 1.099, 14.937], [7.749, 8.847, 8.829], [10.617, 1.348, 18.216], [4.94, 1.228, 10.321], [1.081, 7.986, 11.278], [9.06, 3.06, 6.615], [9.16, 4.525, 7.259], [2.323, 1.757, 8.486], [9.759, 4.247, 10.753], [7.97, 5.746, 14.114], [1.432, 6.607, 10.637], [2.502, 4.258, 5.256], [5.231, 5.897, 5.478], [9.185, 8.218, 9.194], [9.837, 3.267, 12.045], [0.892, 1.212, 9.007], [1.892, 6.64, 9.048], [5.65, 8.011, 11.409], [8.395, 3.392, 15.895], [6.396, 6.218, 6.622], [2.923, 8.675, 14.476], [6.425, 4.864, 7.56], [9.197, 1.808, 7.648], [2.326, 7.395, 13.67], [5.918, 7.503, 7.478], [6.14, 3.351, 6.982], [2.119, 2.193, 6.933], [5.834, 2.175, 8.052], [2.925, 2.801, 9.625], [3.899, 4.96, 5.906], [4.402, 7.69, 12.322], [10.445, 3.09, 5.675], [4.702, 3.563, 6.233], [4.134, 5.447, 13.68], [3.099, 1.994, 12.216], [0.341, 5.41, 10.783], [2.733, 5.91, 11.43], [6.227, 9.449, 11.8], [3.985, 2.442, 10.912], [4.806, 3.782, 11.114], [9.405, 1.063, 10.585], [7.493, 2.953, 6.1], [6.842, 2.827, 15.508], [8.975, 7.732, 10.774], [10.339, 9.204, 8.907], [3.051, 9.978, 13.542], [9.209, 6.753, 8.466], [0.376, 6.528, 6.648], [5.028, 0.92, 8.717], [7.897, 1.569, 12.604], [9.854, 1.72, 9.131], [5.696, 10.062, 8.217], [9.309, 6.097, 7.018], [1.32, 4.409, 7.629], [3.378, 6.54, 12.791], [7.626, 10.591, 21.791], [9.038, 8.412, 17.242], [2.373, 2.856, 23.556], [5.877, 4.227, 22.081], [5.721, 6.783, 19.758], [1.871, 9.12, 15.623], [4.128, 6.811, 23.184], [2.361, 9.244, 20.018], [2.376, 4.226, 22.084], [8.012, 8.695, 15.502], [9.376, 9.478, 22.084], [7.629, 0.533, 17.467], [5.879, 5.666, 23.607], [6.031, 1.193, 16.563], [0.642, 8.003, 19.571], [7.625, 8.066, 21.6], [0.628, 6.812, 23.184], [0.624, 8.065, 21.599], [9.376, 8.107, 23.557], [3.874, 9.359, 17.688], [2.374, 0.298, 17.192], [5.878, 0.416, 23.607], [2.264, 5.525, 17.89], [7.262, 7.022, 14.75], [9.61, 3.937, 19.951], [9.916, 7.672, 14.922], [2.373, 8.106, 23.559], [6.71, 10.288, 15.046], [2.376, 9.476, 22.085], [7.628, 6.812, 23.183], [4.121, 8.065, 21.6], [8.36, 9.338, 13.455], [0.626, 1.563, 23.182], [0.626, 10.59, 21.793], [0.762, 2.809, 19.415], [5.897, 9.224, 19.916], [5.26, 1.832, 18.173], [4.008, 0.665, 15.9], [0.622, 2.814, 21.597], [4.342, 6.966, 17.657], [4.025, 3.012, 14.845], [9.36, 5.216, 18.5], [7.531, 7.812, 19.516], [9.376, 0.416, 23.607], [4.12, 2.814, 21.598], [5.719, 5.399, 18.326], [0.628, 5.342, 21.794], [2.377, 0.415, 23.608], [2.37, 3.938, 19.972], [5.874, 2.857, 23.553], [2.375, 6.806, 19.409], [4.118, 8.213, 19.547], [2.379, 5.664, 23.609], [4.127, 1.563, 23.182], [9.374, 2.857, 23.553], [4.127, 5.341, 21.794], [5.874, 8.107, 23.555], [9.377, 4.228, 22.081], [7.578, 6.173, 18.171], [7.627, 1.564, 23.18], [4.126, 10.59, 21.794], [8.404, 3.713, 17.446], [5.269, 1.09, 13.451], [5.876, 9.478, 22.083], [4.131, 2.882, 19.414], [7.622, 2.816, 21.597], [5.727, 4.085, 19.836], [9.382, 10.372, 17.96], [9.378, 5.666, 23.607], [0.895, 9.282, 17.848], [7.627, 5.343, 21.791], [4.308, 8.262, 15.215], [8.758, 4.802, 15.142], [9.506, 2.364, 15.324], [5.673, 5.184, 16.179], [2.59, 1.636, 18.645], [1.034, 9.486, 10.167], [6.459, 4.38, 11.545], [10.212, 8.006, 12.874], [1.535, 1.268, 15.352], [6.967, 10.523, 13.17], [9.324, 6.801, 19.904], [9.322, 9.387, 19.779], [8.29, 4.999, 10.722], [0.274, 6.68, 17.954], [6.351, 8.528, 16.919], [3.899, 4.342, 17.963], [0.527, 7.864, 16.362], [5.328, 4.335, 14.66], [3.641, 4.828, 10.123], [3.527, 1.289, 14.0], [6.825, 4.722, 13.461]]}, "run_times": ["melt and quench of 2 cells with the learned potential PET-MAD, 64 runs (164 atoms): 1,994 to 6,087 s each on 4 vCPUs (AMD EPYC, Intel Xeon).", "r²SCAN relaxation, 128 runs (164 atoms): 133 to 857 s each on 16 vCPUs (AMD EPYC, Intel Xeon).", "HSE06 single point, 4 runs (164 atoms): 592 to 781 s each on 16 vCPUs (AMD EPYC, Intel Xeon)."]}